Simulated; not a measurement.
{"formula": "MgPaUO6", "space_group": "P-31c", "property": "effective masses", "method": {"name": "r²SCAN without spin–orbit coupling or phonons, as the bare bands' conductivity masses, averaged over each edge's carriers at 300 K", "program": "The DFT code and BoltzTraP2 26.3.1"}, "notes": ["A carrier's mass is the harmonic mean over directions.", "The distance to the next band is the least at one k-point, among the states within 0.1 eV of the edge.", "A density-of-states mass is that of one band with both spins which would hold as many carriers.", "The moments are held in their order, which a real crystal may have lost at 300 K. Another order, even of nearly the same energy, can halve or double a heavy mass.", "Values are capped at 50 mₑ. A heavier mass is only rough, and the interpolation's noise can make it far too light.", "In reality an actinide's 5f bands are much changed by spin–orbit coupling and by correlation, which are left out, so the figures for any edge that is made of them are only a rough guide.", "Coordinates of k are in the reciprocal axes of the conventional cell.", "The remaining notes are on the crystal's structure and ground state.", "Few compounds of Pa have been made, so a missing competing phase is likelier than usual.", "A partly filled 5f shell has several states in r²SCAN, and a calculation can end in one that is up to 0.1 eV per atom above the lowest, with another gap and another ranking of the magnetic orders.", "The ground state's moments on uranium are the spins alone, without the orbital moments that spin–orbit coupling brings. The real moments on uranium, and their order, may be quite different, or they may vanish.", "r²SCAN puts the filled 5f levels of uranium too high and the empty ones too low, so the real gap may be much wider than r²SCAN's, as it was by 1.5 to 2 eV in our tests of three dioxides.", "With spin–orbit coupling a gap in r²SCAN is usually too narrow, so it needn't be nearer the real one than the gap without.", "r²SCAN can choose the wrong magnetic order, or give one to a crystal that really has none."], "caution": "Some of these results are doubtful; see the notes after them.", "structure": {"cell": {"a": 5.405, "c": 9.636}, "sites": [["Mg", "2c", "1/3", "2/3", 0.25], ["Pa", "2b", 0, 0, 0], ["U", "2d", "2/3", "1/3", 0.25], ["O", "12i", 0.0054, 0.3359, 0.1315]], "relaxed_in": "r²SCAN", "starting_structure": "a calculated one from the Alexandria database"}, "values": {"electron_mass_mₑ": 25, "electron_masses_by_direction_mₑ": {"in the ab plane": 33, "along c": 17}, "electron_density_of_states_mass_mₑ": 21, "effective_density_of_conduction_states_at_300_K_per_cm3": 2.3e+21, "conduction_bottom_at": "near k = (0.66, −0.32, 0.35)", "distance_to_the_next_conduction_band_of_its_spin_eV": 0.0, "distance_to_the_conduction_bottom_of_the_other_spin_eV": 0.01, "hole_mass_mₑ": "over 50", "hole_masses_by_direction_mₑ": {"in the ab plane": "over 50", "along c": "over 50"}, "hole_density_of_states_mass_mₑ": 35, "effective_density_of_valence_states_at_300_K_per_cm3": 5.2e+21, "valence_top_at": "M", "distance_to_the_next_valence_band_of_its_spin_eV": 0.0, "distance_to_the_valence_top_of_the_other_spin_eV": 1.53}, "ground_state": {"method": "r²SCAN", "program": "dft", "energy_above_hull_meV_per_atom": 38, "magnetic_order": "ferromagnetic", "kind_of_order_is_decided_in_this_method": false}, "notes_on_the_results": {"notes": ["The valence band comes within 0.02 eV of its top at a point near k = (0.66, −0.32, 0.35) too.", "Holes, whose edge lies at M: 390 mₑ in the ab plane and 530 along c, with a harmonic mean of 430. Their band comes within 0.02 eV of that edge at a point near k = (0.66, −0.32, 0.35), where the gap counts as direct. Their density-of-states mass, that of one band with both spins which would hold as many carriers as all their valleys do, is 35.2 mₑ. At the edge's own wavevector, the next band of its spin lies 0.02 eV lower. Among the states within 0.1 eV of the edge, that vertical distance falls to zero. The other spin's edge lies about 1.53 eV lower.", "HSE06 puts the conduction bottom at Γ, so the electrons' masses may differ from these.", "The gap of these bands, 1.53 eV, is well under HSE06's, 3.73, so their edges may be other states than the real ones, or have other shapes.", "The interpolation failed our checks on a uniform k-mesh of 320 points, so these masses are from one of 600, with any finer points near the band edges.", "The remaining notes are on the crystal's structure and ground state.", "The magnetic order is undecided, since the lowest states are too close to rank with confidence."], "on_the_method": {"known_error": "We have no test on magnets or on bands as narrow as its electrons' and holes', whose masses depend strongly on the functional, and whose real carriers often hop as small polarons."}}, "run_times": {"this_property": ["r²SCAN single point with band energies, 11 runs (18 atoms, 196 k-points, spin-polarised): from 9 s (bands at 40 k-points) to 1.7 min (bands at 320 k-points) on 16 vCPUs, summing to 7.0 min.", "BoltzTraP2, band interpolation and Boltzmann transport, 2 runs (18 atoms, 27 bands): 9 s (71 irreducible k-points) and 15 s (723 irreducible k-points) on 4 vCPUs (AMD EPYC).", "Together these used 1.9 vCPU-hours."]}}